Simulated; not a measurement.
{"formula": "Hf2Mn3Ge", "space_group": "P6_3/mmc", "property": "magnetic ground state among collinear orders", "method": {"name": "r²SCAN", "program": "dft", "known_error": "On metals of V to Ni other than oxides and halides in our tests, it told rightly whether a magnet has a net moment or is an antiferromagnet in 82 of 96, made strong magnets' net moments 14% too large on average, and gave moments to 13 of 22 that have no magnetic order. Its competing phases and elements may have used any of our builds. Put on one zero, their energies agreed within 0.13 meV per atom in nine of ten, but about one magnetic run in fifty ended in another state."}, "notes": ["The moments are spins alone, and a site's is that within a sphere whose radius is about 0.4 of its atom's shortest bond.", "The values with spin–orbit coupling rest on a further run, with no atom moved and the spins started along c. All the others leave it out.", "Plain r²SCAN's moments in the antiferromagnetic metals that we tested were about right where the measured ones are large, but 1 to 2 μB too high where those are about 2 μB or less. Plain r²SCAN also gives moments, small or large, to many metals that have no magnetic order.", "r²SCAN's large moments on Mn made several metals' volumes over 5% too large in our tests."], "caution": "Some of these results are doubtful; see the notes after them.", "structure": {"cell": {"a": 5.222, "c": 8.174}, "sites": [["Hf", "4f", "1/3", "2/3", 0.0565], ["Mn", "6h", 0.8282, 0.6564, 0.25], ["Ge", "2a", 0, 0, 0]], "relaxed_in": "r²SCAN", "starting_structure": "a calculated one from the Alexandria database"}, "values": {"magnetic_order": "antiferromagnetic", "kind_of_order_is_decided_in_this_method": true, "net_moment_μB_per_formula_unit": 0.0, "site_moments_μB": {"Hf": [0.35, -0.35], "Mn": [3.14, -3.14]}, "with_spin_orbit": {"sizes_of_spin_moments_μB": {"Hf": 0.34, "Mn": 3.13}}, "without_it_on_the_same_k_points": {"sizes_of_spin_moments_μB": {"Hf": 0.35, "Mn": 3.14}}, "list_of_orders": [{"order": "the ground state's order (spins opposed in none of the Mn–Mn pairs at 2.53 Å, 2/3 at 2.68 Å and 1/3 at 4.40 Å)", "energy_meV_per_magnetic_atom": -64}, {"order": "spins opposed in none of the Mn–Mn pairs at 2.53 Å, 2/3 at 2.68 Å and 2/3 at 4.40 Å", "energy_meV_per_magnetic_atom": -57}, {"order": "parallel spins on Mn with Hf opposed", "energy_meV_per_magnetic_atom": 0}, {"order": "spins opposed in none of the Mn–Mn pairs at 2.53 Å, none at 2.68 Å and half at 4.40 Å", "energy_meV_per_magnetic_atom": 0.7}]}, "ground_state": {"method": "r²SCAN", "program": "dft", "energy_above_hull_meV_per_atom": 50}, "notes_on_the_results": {"notes": ["By their coarse meshes of k-points, the list's energies can be several meV off.", "Spins are parallel out to 2.53 Å, and opposed in 2/3 of the Mn–Mn pairs at 2.69 Å.", "This is the lowest state found from 14 collinear starts. The list's distances and energies, per Mn, are from rougher runs with fewer k-points, on the structure relaxed from parallel spins. With the two compared states relaxed and with the full k-points, this state lies 75 meV per Mn below the state whose large Mn spins are parallel. The list leaves out further states, from +9.8 up.", "By our own fit to the orders' energies, the couplings compete. So a non-collinear order, which this search leaves out, may be lower.", "In its magnetic order, a distortion strains the crystal by up to 0.2% and shifts atoms by up to 0.04 Å, which is averaged out in the structure that is given."]}}